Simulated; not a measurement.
{"material": "amorphous La₂O₃ on GaN", "family": "amorphous insulators on GaN and silicon carbide", "design": {"channel": "GaN", "host": "La", "guest": null, "share": 0.3, "nitrogen": 0}, "what": "one cell of amorphous La₂O₃", "formula": "La36O54", "method": "Quenched from the melt with the learned potential PET-MAD, which also gave the vibrations, and relaxed with its cell in r²SCAN (our DFT code). The gap with vibrations is from one snapshot, so its difference from the gap at rest is noisy. A gap is at Γ. It passes over one filled level for every 20 anions, and up to as many empty ones that are spread over fewer than ten atoms. The optical permittivity is from r²SCAN in VASP.", "check_against_measurements": {"summary": "Barriers for holes were compared with 18 photoemission values from three groups, mostly of simple oxides on GaN. A change of insulator within one group's values was 0.63 eV off, against 1.03 eV for predicting no change, but among the metal oxides alone it was hardly better than predicting no change. Barriers for electrons failed the same check (1.6 eV off, no better than no change), and oxynitrides, the interface's own dipole and the other properties are unchecked.", "properties": {"barrier for holes": {"bar": "missed, with an error in a change of 0.63 eV, where 0.5 was allowed and predicting no change gives 1.03", "least_change_taken_as_resolved": "0.65 eV"}}, "failed": {"barrier for electrons": "an error in a change of 1.63 eV, against a bar of 0.50 and 1.60 for predicting no change"}}, "caveats": ["The hybrid's gaps of these glasses can miss those of real films by about 2 eV either way. Silica's is 9.9 eV against a measured 8.9 (Afanas'ev and Stesmans, 2000), and MgO's barriers on GaN are 2.3 eV for holes and 0.1 for electrons, against a measured 1.2 and 2.8 (Supardan and colleagues, 2019)."], "caution": "Some of these results are doubtful; see the notes after them.", "quench_ps": 13.8, "partly_crystallised": true, "density_g_cm3": 6.385, "optical_permittivity_zz": 4.395, "gap_ev": {"r2scan": 3.936, "hse06": 4.929, "dielectric_dependent_pbe0": 5.471, "dielectric_dependent_pbe0_with_vibrations": 5.37}, "cations": {"La": {"anions_around": 6.167, "median_bond_angstrom": 2.448}}, "largest_force_left_ev_angstrom": 0.041, "structure_from_learned_potential": {"lattice_angstrom": [[11.505, 0.0, 0.0], [0.0, 11.505, 0.0], [0.0, 0.0, 11.505]], "sites_fractional": [["La", 0.1686, 0.4685, 0.6986], ["La", 0.6171, 0.7868, 0.5111], ["La", 0.3867, 0.5668, 0.3006], ["La", 0.4235, 0.2594, 0.1837], ["O", 0.0942, 0.9773, 0.0867], ["La", 0.8792, 0.9278, 0.6768], ["La", 0.3606, 0.91, 0.7515], ["La", 0.1074, 0.4298, 0.3845], ["O", 0.8183, 0.4842, 0.1237], ["La", 0.3591, 0.278, 0.4903], ["O", 0.4993, 0.2685, 0.6316], ["O", 0.6843, 0.8999, 0.7054], ["La", 0.0945, 0.7582, 0.8326], ["La", 0.9193, 0.5452, 0.9349], ["O", 0.0934, 0.5618, 0.2251], ["O", 0.3919, 0.478, 0.7663], ["O", 0.6434, 0.2143, 0.123], ["La", 0.3908, 0.9537, 0.3707], ["O", 0.9575, 0.9133, 0.8664], ["O", 0.7768, 0.382, 0.5949], ["La", 0.0838, 0.0692, 0.8976], ["O", 0.8094, 0.7837, 0.5106], ["La", 0.8812, 0.9108, 0.3713], ["O", 0.4746, 0.7376, 0.7789], ["O", 0.7964, 0.8055, 0.2007], ["La", 0.3657, 0.6162, 0.9219], ["La", 0.1179, 0.0929, 0.2667], ["O", 0.2395, 0.6846, 0.6944], ["La", 0.4136, 0.613, 0.6125], ["La", 0.905, 0.633, 0.237], ["O", 0.7737, 0.2792, 0.3423], ["La", 0.1654, 0.4202, 0.0808], ["O", 0.9951, 0.7253, 0.0434], ["La", 0.6214, 0.3985, 0.7297], ["O", 0.9743, 0.4686, 0.7479], ["O", 0.4916, 0.0627, 0.8091], ["La", 0.1714, 0.7497, 0.1483], ["La", 0.8959, 0.9228, 0.0629], ["O", 0.862, 0.531, 0.4008], ["La", 0.6307, 0.4406, 0.0516], ["O", 0.0129, 0.0348, 0.4542], ["O", 0.5698, 0.6351, 0.0085], ["O", 0.156, 0.5541, 0.9028], ["O", 0.7587, 0.0537, 0.4925], ["O", 0.9973, 0.7648, 0.6549], ["O", 0.5993, 0.9204, 0.0206], ["O", 0.5503, 0.3072, 0.9138], ["O", 0.0573, 0.2786, 0.2259], ["O", 0.8839, 0.0619, 0.2241], ["O", 0.3832, 0.8275, 0.1937], ["La", 0.5947, 0.0847, 0.6254], ["La", 0.6799, 0.4597, 0.4035], ["O", 0.335, 0.7345, 0.4434], ["La", 0.6526, 0.7698, 0.8602], ["O", 0.758, 0.4226, 0.8868], ["O", 0.8206, 0.6713, 0.8109], ["O", 0.31, 0.4767, 0.498], ["O", 0.3257, 0.0747, 0.1936], ["O", 0.4953, 0.1619, 0.3772], ["O", 0.8609, 0.1293, 0.9731], ["O", 0.3062, 0.5881, 0.1172], ["La", 0.651, 0.1219, 0.9354], ["O", 0.2901, 0.3695, 0.2851], ["O", 0.0524, 0.7992, 0.3179], ["O", 0.0744, 0.5662, 0.5349], ["O", 0.2724, 0.8057, 0.9454], ["O", 0.7143, 0.1929, 0.7526], ["O", 0.622, 0.5805, 0.5893], ["O", 0.9984, 0.3411, 0.9788], ["O", 0.5937, 0.9114, 0.3397], ["La", 0.8761, 0.2644, 0.136], ["La", 0.1429, 0.7506, 0.5135], ["O", 0.5337, 0.4301, 0.2439], ["O", 0.063, 0.2885, 0.5106], ["O", 0.2553, 0.0985, 0.4298], ["La", 0.5932, 0.7743, 0.181], ["La", 0.1397, 0.1063, 0.5959], ["La", 0.6701, 0.1061, 0.2979], ["La", 0.8897, 0.2837, 0.8061], ["La", 0.8745, 0.5923, 0.6102], ["O", 0.9702, 0.1221, 0.7103], ["O", 0.1646, 0.9404, 0.7205], ["O", 0.4561, 0.9353, 0.5706], ["O", 0.3168, 0.3138, 0.0198], ["La", 0.377, 0.9617, 0.0396], ["O", 0.5811, 0.649, 0.3465], ["O", 0.2432, 0.2677, 0.6779], ["La", 0.8733, 0.225, 0.5071], ["La", 0.3747, 0.2484, 0.8323], ["O", 0.2768, 0.0714, 0.8988]]}, "structure_after_r2scan": {"lattice_angstrom": [[12.419, 0.038, 0.0], [0.038, 10.687, 0.072], [0.0, 0.072, 11.493]], "sites_fractional": [["La", 0.1545, 0.4894, 0.6959], ["La", 0.6453, 0.78, 0.5153], ["La", 0.3883, 0.579, 0.2854], ["La", 0.3991, 0.2596, 0.1521], ["O", 0.077, 0.983, 0.1345], ["La", 0.8696, 0.9159, 0.7257], ["La", 0.3807, 0.9417, 0.7182], ["La", 0.1441, 0.425, 0.3755], ["O", 0.8466, 0.4694, 0.09], ["La", 0.3757, 0.2628, 0.5002], ["O", 0.5427, 0.358, 0.5542], ["O", 0.6622, 0.9319, 0.7186], ["La", 0.1341, 0.7879, 0.8399], ["La", 0.9056, 0.5949, 0.9072], ["O", 0.1081, 0.5501, 0.2152], ["O", 0.3958, 0.4869, 0.7607], ["O", 0.5842, 0.1997, 0.1187], ["La", 0.4088, 0.9301, 0.3679], ["O", 0.0012, 0.9545, 0.881], ["O", 0.7887, 0.3874, 0.5717], ["La", 0.1294, 0.0907, 0.9647], ["O", 0.8334, 0.8002, 0.5611], ["La", 0.8794, 0.901, 0.3753], ["O", 0.4378, 0.7863, 0.8491], ["O", 0.8111, 0.781, 0.1937], ["La", 0.3748, 0.5976, 0.9372], ["La", 0.1562, 0.1044, 0.3035], ["O", 0.2386, 0.7214, 0.6654], ["La", 0.4108, 0.6238, 0.5975], ["La", 0.9093, 0.6034, 0.238], ["O", 0.7743, 0.3, 0.3096], ["La", 0.1444, 0.4191, 0.0532], ["O", 0.9984, 0.7163, 0.0483], ["La", 0.6117, 0.4218, 0.7363], ["O", 0.975, 0.4546, 0.7488], ["O", 0.4401, 0.1424, 0.6674], ["La", 0.1487, 0.7701, 0.1732], ["La", 0.8902, 0.9139, 0.0506], ["O", 0.7782, 0.6108, 0.3995], ["La", 0.6465, 0.4233, 0.0558], ["O", 0.0382, 0.9745, 0.4698], ["O", 0.5701, 0.6135, 0.0042], ["O", 0.1766, 0.5537, 0.8883], ["O", 0.7594, 0.0653, 0.4726], ["O", 0.9849, 0.7237, 0.7332], ["O", 0.6048, 0.9003, 0.0329], ["O", 0.5317, 0.3332, 0.9151], ["O", 0.0677, 0.2784, 0.2136], ["O", 0.8526, 0.0537, 0.2292], ["O", 0.4364, 0.7721, 0.1962], ["La", 0.6176, 0.1137, 0.601], ["La", 0.6522, 0.4473, 0.4068], ["O", 0.2589, 0.7698, 0.3557], ["La", 0.6276, 0.7572, 0.8511], ["O", 0.7548, 0.4752, 0.8582], ["O", 0.8101, 0.7883, 0.893], ["O", 0.3064, 0.4952, 0.4757], ["O", 0.3289, 0.0443, 0.1951], ["O", 0.5095, 0.1341, 0.4017], ["O", 0.8091, 0.141, 0.9797], ["O", 0.3278, 0.4814, 0.1059], ["La", 0.6243, 0.1107, 0.9324], ["O", 0.2879, 0.2881, 0.312], ["O", 0.0151, 0.7608, 0.3265], ["O", 0.0544, 0.559, 0.5159], ["O", 0.2525, 0.7904, 0.002], ["O", 0.6907, 0.2145, 0.7589], ["O", 0.6087, 0.6367, 0.6686], ["O", 0.02, 0.2675, 0.9611], ["O", 0.6123, 0.8923, 0.3329], ["La", 0.8963, 0.2476, 0.1379], ["La", 0.1295, 0.7741, 0.4935], ["O", 0.5425, 0.4525, 0.2303], ["O", 0.0715, 0.2474, 0.4606], ["O", 0.2694, 0.0553, 0.4783], ["La", 0.6239, 0.7482, 0.1815], ["La", 0.1249, 0.1112, 0.6167], ["La", 0.6638, 0.1049, 0.2822], ["La", 0.8748, 0.2748, 0.8112], ["La", 0.8833, 0.5815, 0.5925], ["O", 0.9363, 0.1367, 0.6695], ["O", 0.2086, 0.001, 0.7839], ["O", 0.4627, 0.8518, 0.5556], ["O", 0.2626, 0.2504, 0.9982], ["La", 0.4033, 0.9156, 0.0401], ["O", 0.5247, 0.6301, 0.4193], ["O", 0.2282, 0.2888, 0.6721], ["La", 0.8817, 0.2295, 0.4804], ["La", 0.367, 0.2628, 0.8233], ["O", 0.436, 0.0686, 0.9017]]}, "notes_on_the_results": {"known_limit": "Against 12 measured cases on GaN and SiC, ten of this method's conduction edges were within about 0.8 eV, as often high as low. MgO's was about 3 eV too low, and that of an oxide of Al and Ti 1.5 eV too high. So a change in the barrier for electrons between insulators was no better than predicting none. "}, "run_times": ["r²SCAN and HSE06 on the channel's crystal in our DFT code (4 atoms): 11 s on 16 vCPUs (Intel Xeon).", "melt, quench and vibrations of the glass with PET-MAD, 6 runs (90 atoms): 837 to 2,904 s each on 4 vCPUs (AMD EPYC, Intel Xeon).", "r²SCAN relaxation of the glass in our DFT code, 6 runs (90 atoms): 275 to 450 s each on 16 vCPUs (AMD EPYC, Intel Xeon).", "levels of the glass in our DFT code, once with HSE06 and twice with dielectric-dependent PBE0, 6 runs (90 atoms): 260 to 976 s each on 16 vCPUs (AMD EPYC, Intel Xeon).", "melt and quench of the insulator on the channel with PET-MAD, 10 runs (272 atoms): 720 to 1,676 s each on 16 vCPUs (AMD EPYC, Intel Xeon).", "r²SCAN relaxation of the stack in our DFT code, 10 runs (362 atoms): 580 to 2,329 s each on 16 vCPUs (AMD EPYC, Intel Xeon)."]}